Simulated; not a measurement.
{"formula": "V8C2N", "space_group": "C2/m", "property": "orbital make-up of the electronic states", "method": {"name": "r²SCAN, with Löwdin's projections of the states", "program": "our DFT code", "known_error": "In our tests on 61 crystals, our DFT code and VASP agreed within 0.05 eV on a centre and 1 point on a share nine times in ten, but another choice of orbitals often changes a share by 10 to 60% of itself, and typically moves a centre by 0.1 eV, or by 0.3 for an early metal's d and 0.7 for a metal's p."}, "notes": ["Our DFT code projects the states on free atoms' orbitals, made orthogonal by Löwdin's method, and our own script averages over energy, so counts and shares are approximate.", "A shell's centre is the mean energy of the middle 80% of its filled states, over all its element's atoms, and its marks are the means around their 10% and 90% points. Its count includes its share of the bonds, so a formally empty shell has one too.", "What a shell has below the lowest energy that is counted, as in the 2s bands of N, O and F, is left out, so its count can be short.", "Energies are from the Fermi level, and states are counted down to −12 eV. A shell may have gaps between its marks, so its centre is a mean and needn't be a level. Weight in a distant band can pull a mark far out, and the centre too.", "Densities of states are of both spins, and are converged to about 5%, except beside narrow peaks and in dips. Those at the Fermi level are averaged over about 0.1 eV, so beside a steep edge they take in its tail.", "The rest of the states lies in shells that aren't named, such as most elements' outer s, or in no orbital, as between the atoms. Most metals' empty p shells aren't projected on, so their neighbours' counts and shares take in part of that weight."], "values": {"filled_shells": {"V 3d": {"electrons_per_atom": 3.8, "centre_eV": -2.08, "lower_mark_eV": -5.3, "upper_mark_eV": -0.5}, "C 2p": {"electrons_per_atom": 3.4, "centre_eV": -4.45, "lower_mark_eV": -5.9, "upper_mark_eV": -2.5}, "N 2p": {"electrons_per_atom": 4.1, "centre_eV": -6.34, "lower_mark_eV": -6.9, "upper_mark_eV": -3.8}}, "states_at_the_fermi_level_per_eV_per_atom": 0.58, "mean_states_per_eV_per_atom_in_ranges_from_the_fermi_level": {"−1.5 to 0 eV": 0.74, "−0.3 to 0 eV": 0.53, "0 to 0.3 eV": 0.59, "0 to 1.5 eV": 0.91}, "shares_at_the_fermi_level_percent": {"V 3d": 94, "C 2p": 2, "N 2p": 1, "the rest": 3}, "states_at_the_fermi_level_per_eV_per_atom_of_its_element": {"V 3d": 0.75, "C 2p": 0.054, "N 2p": 0.054}}, "structure": {"cell": {"a": 8.829, "b": 6.693, "c": 4.228, "beta": 92.52}, "sites": [["V", "4i", 0.1595, 0, 0.7127], ["V", "4i", 0.3883, 0, 0.2421], ["V", "8j", 0.1181, 0.2077, 0.2405], ["C", "4i", 0.3842, 0, 0.74], ["N", "2a", 0, 0, 0]], "relaxed_in": "r²SCAN", "starting_structure": "a calculated one from the Alexandria database"}, "ground_state": {"method": "r²SCAN", "program": "our DFT code", "energy_above_hull_meV_per_atom": 66, "magnetic_order": "none"}, "notes_on_the_results": {"notes": ["Within 1.5 eV of the Fermi level the density of states, per eV and atom and averaged over about 0.1 eV, is highest (1.28) at the lower end of that range. Within 1.5 eV of the Fermi level it is lowest (0.48) at −0.30 eV."]}, "run_times": {"this_property": ["Our DFT code, r²SCAN single point with density of states (11 atoms, 441 k-points, 2,704-point k-mesh for the density of states): 32 s on 16 vCPUs (AMD EPYC)."]}}